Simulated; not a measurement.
{"formula": "Y4AsTe2S", "space_group": "P2/m", "property": "plasma frequency and Fermi velocity", "method": {"name": "r²SCAN+rVV10", "program": "The DFT code and BoltzTraP2 26.3.1", "known_error": "In our tests on 28 metals, its plasma frequencies missed the measured ones by 13% in the median and were mostly too high, most of all in the magnets Fe and FeSn, at 1.7 and 2.6 times the measured."}, "notes": ["BoltzTraP2 interpolated the bands from 732 irreducible k-points. The sums over the Fermi surface are at 300 K, without spin–orbit coupling. The plasma frequency is Drude's, unscreened. All electrons are taken to have one mean free path λ, which isn't calculated. Correlations that make electrons heavier are left out."], "structure": {"cell": {"a": 7.13, "b": 4.128, "c": 7.388, "beta": 108.88}, "sites": [["Y", "2m", 0.2676, 0, 0.7906], ["Y", "2n", 0.2419, 0.5, 0.2133], ["As", "1a", 0, 0, 0], ["Te", "1f", 0, 0.5, 0.5], ["Te", "1g", 0.5, 0, 0.5], ["S", "1e", 0.5, 0.5, 0]], "relaxed_in": "r²SCAN+rVV10", "starting_structure": "a calculated one from the Alexandria database"}, "values": {"plasma_frequency_eV": 3.35, "rms_fermi_velocity_1e5_m_per_s": 5.58, "resistivity_times_mean_free_path_1e-16_ohm_m2": 26.0, "lowest_plasma_frequency_eV": 2.4, "highest_plasma_frequency_eV": 3.82, "resistivity_times_mean_free_path_along_best_axis_1e-16_ohm_m2": 20.6, "resistivity_times_mean_free_path_along_worst_axis_1e-16_ohm_m2": 46.2}, "ground_state": {"method": "r²SCAN+rVV10", "program": "dft", "energy_above_hull_meV_per_atom": 29, "magnetic_order": "none"}, "notes_on_the_results": {"notes": ["The plasma frequency is 3.82 eV at 2° from a, 3.64 along b and 2.40 at 2° from the normal to the ab plane, with a root mean square of 3.35. On their own k-mesh, these sums have 0.35 states per eV and atom at the Fermi level.", "The resistivity times λ is 20.6 × 10⁻¹⁶ Ω m² at 3° from a, 22.0 along b and 46.2 at 3° from the normal to the ab plane, with a harmonic mean of 26.0."]}, "run_times": {"this_property": ["r²SCAN+rVV10 single point with band energies, 5 runs (8 atoms, 240 k-points): from 8 s (bands at 113 k-points) to 18 s (bands at 732 k-points) on 16 vCPUs (AMD EPYC), summing to 60 s.", "BoltzTraP2, band interpolation and Boltzmann transport, 3 runs (8 atoms, 4 bands): from 3 s (113 irreducible k-points) to 4 s (732 irreducible k-points) on 4 vCPUs (Intel Xeon), summing to 11 s.", "Together these used 17 vCPU-minutes."]}}